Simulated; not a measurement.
{"film": "amorphous In–Ga–Zn oxide (In:Ga:Zn = 10:1:1)", "defect": "one H in an oxygen vacancy", "method": "Plane-wave PAW DFT in VASP 6.6.1, with the potentials In_d, Ga_d_GW, Zn, O and H, at 450 eV, in a periodic amorphous cell of about 72 metal atoms, made self-consistent at the one k-point (¼, ¼, ¼). Each run begins with a rough one in PBEsol, which in a charged cell gives a BRMIX warning, as it starts from neutral atoms. Every run is a single point at a structure that r²SCAN relaxed in our DFT code, in a cell that a learned potential had quenched. A defect's structure is a minimum from a search about one site. It needn't be the lowest there, nor its charge the stable one. The cell has one defect for about 100 O, and a uniform background cancels any charge. Its O are matched to the perfect film's by the least movement, which also names any vacant site, and a distance from the defect is from the nearest of that site and its H. r²SCAN and LAK are meta-GGAs, and HSE06 is a screened hybrid. A quadrupole coupling, as NMR sees it, is C_Q = eQV_zz/h, where V_zz is the largest principal value in size of the electric field gradient at the nucleus, with the atoms at rest and no spin. η is that tensor's asymmetry, from 0 to 1, and near 1 the sign of C_Q means little. Q is 2.85783 for ²H, −25.58 for ¹⁷O, 772 for ¹¹⁵In, 107 for ⁷¹Ga and 122 for ⁶⁷Zn, in mb (Pyykkö, Mol. Phys. 116, 1328, 2018), the last good to 8%. The cores are frozen, so their polarisation is left out. The atoms described are any H, any hydroxyl's O, the nearest metal to any H on metal and, where electrons are trapped, the nearby metal or pair of metals whose spheres gain most s electrons in r²SCAN. Beside an H, those must also match the metals that hold the electrons in our DFT code. If that leaves no O or no metal, the most changed one is added, which is that within 4 Å whose 1s level the defect moves most, up or down. In, Ga and Zn count as bonded to O within 2.65, 2.35 and 2.5 Å, and to H within 2.45, 2.2 and 2.25, and H to O within 1.3.", "film's_making": "The film is modelled by 7 cubic, periodic and stoichiometric cells of 177 atoms, with no surface and no hydrogen of their own. A learned potential cooled each from a melt, at 30 K/ps from 1,900 to 700 K, at no pressure. Most compositions were cooled more slowly, but those like this one then tend to crystallise. 1 more of this film's cells was dropped for beginning to crystallise. r²SCAN relaxed the cells to zero pressure, though a cube keeps a shear stress of about 1 GPa, and aged them: it put a vacancy (neutral, and +2) or a proton at each O, or a hydride beside each metal atom, relaxed, undid that and relaxed again, and kept any form that was over 0.04 eV lower with no O–O or metal–metal bond. A wider search can still find lower ones. A sputtered or ALD film isn't made so, and its structure may differ.", "known_errors": "Against PySCF's r²SCAN with all electrons in 11 small molecules, the gradients at In, Ga and Zn were on average 10 to 12% too small with the usual potentials, and 2 to 4% with semicore ones, which free the next s and p shells. With either they were about 4% too small at O, and 3% too large at H. In four cells of amorphous InGaZnO₄, semicore potentials raised In's by 10%, Ga's by 9% and Zn's by 4%. No value here is corrected for that. In five defects' cells with the usual potentials, a cutoff of 600 eV or four k-points moved an element's in r²SCAN by under 1% on average. No larger cell was tried, and no second code has repeated a film.", "lab_check": "Against seven measured couplings of Zn, Ga and O in crystalline oxides and hydroxides, r²SCAN's median miss was 20%, which misses our bar of 15%, LAK's 20% and HSE06's 18%. r²SCAN's were 20 to 26% too small at three Ga, 43% at the one Zn, and up to 17% too large at three O. With semicore potentials, which we tried afterwards, its median miss was 18%. We found none at In or H, or in a film.", "series": "Quadrupole couplings: single H atoms in oxygen vacancies in amorphous In–Ga–Zn oxide (In:Ga:Zn = 10:1:1)", "cell": {"name": "cell 7, site 128", "atoms_with_no_defect": "In60 Ga6 Zn6 O105", "side_Å": 13.43, "film's_density_g/cm³": 6.57}, "charge": "+1", "hydrogen_is": "H on metal", "metals_about_the_vacant_site_in_the_perfect_film": "In2Ga", "atoms_within_4_Å_of_the_defect_or_described_below,_by_their_numbers_in_this_cell,_xyz_in_Å": "the vacant site: -0.45 -0.22 -0.14; H 176: 0.00 0.00 0.00; Ga 65: 0.79 1.10 -0.91; In 10: -1.25 0.61 1.86; In 18: -0.94 -2.71 -1.03; O 88: 1.45 2.38 0.18; O 139: -0.26 2.11 -2.06; O 75: 1.71 0.43 -2.44; O 85: -1.40 2.58 0.82; O 72: 1.01 -2.57 -1.45; O 167: -1.87 -2.86 0.77; O 133: 0.46 1.49 2.80; O 94: -3.29 0.52 1.40; O 165: -1.53 -1.14 2.90; O 142: -2.41 -1.93 -2.26; O 103: -3.36 0.82 -2.00; Zn 71: -1.94 1.50 -3.02; In 33: 2.29 0.52 3.01; Ga 61: -3.85 -0.91 -1.74; O 161: 3.42 -0.65 1.58; In 28: -3.29 -1.80 1.91; In 9: 0.42 3.45 1.73; In 46: 1.43 -1.73 -3.29", "nuclei": [{"nucleus": "²H of atom 176", "is": "an H on metal", "neighbours_(and_how_many_O_each_metal_has)": "Ga at 1.63 Å (3 O), In at 2.33 Å (5 O); nearest O at 2.79 and 2.96 Å", "C_Q_MHz": {"r²SCAN": 0.06, "LAK": 0.063, "HSE06": 0.062}, "η": {"r²SCAN": 0.17, "LAK": 0.18, "HSE06": 0.18}}, {"nucleus": "¹⁷O of atom 165", "is": "the most changed O within 4 Å", "neighbours_(and_how_many_O_each_metal_has)": "In at 2.05 Å (5 O), In at 2.07 Å (6 O), In at 2.13 Å (6 O)", "from_the_defect_Å": 3.35, "in_the_perfect_film": "In at 2.01 Å (6 O), In at 2.06 Å (6 O), In at 2.07 Å (5 O)", "moved_from_there_Å": 0.24, "in_the_perfect_film_in_r²SCAN": {"C_Q_MHz": 5.52, "η": 0.54}, "C_Q_MHz": {"r²SCAN": 5.78, "LAK": 5.35, "HSE06": 6.05}, "η": {"r²SCAN": 0.45, "LAK": 0.47, "HSE06": 0.45}}, {"nucleus": "⁷¹Ga of atom 65", "is": "the nearest metal to an H on metal", "neighbours": "O at 1.82, 1.85 and 1.91 Å; H at 1.63 Å; nearest metal In at 3.09 Å", "from_the_defect_Å": 1.63, "in_the_perfect_film": "O at 1.82, 1.84, 1.87 and 1.91 Å; nearest metal In at 3.11 Å", "moved_from_there_Å": 0.18, "in_the_perfect_film_in_r²SCAN": {"C_Q_MHz": 17.9, "η": 0.08}, "C_Q_MHz": {"r²SCAN": 18.9, "LAK": 18.6, "HSE06": 19.3}, "η": {"r²SCAN": 0.23, "LAK": 0.25, "HSE06": 0.24}}], "other_atoms_within_4_Å": {"columns": "the atom (and its neighbours), its distance from the defect in Å, C_Q in MHz in the perfect film in r²SCAN, the same here in r²SCAN, LAK and HSE06, and η here in r²SCAN", "rows": ["In 10 (5 O and 1 H, was 6 O) 2.32 -167 339 338 361 0.21", "In 18 (4 O, was 5 O) 2.69 133 -306 -300 -325 0.71", "O 88 (In2Ga) 2.80 -5.11 -4.72 -4.48 -4.90 0.83", "O 139 (In2GaZn) 2.96 -1.18 1.45 1.25 1.66 0.79", "O 75 (In2GaZn) 3.01 -2.46 -2.60 -2.58 -2.63 0.48", "O 85 (In4) 3.04 -3.60 -3.62 -3.45 -3.79 0.54", "O 72 (In3) 3.06 5.51 5.42 4.92 5.72 0.36", "O 167 (In3Zn) 3.13 2.53 2.79 2.62 -2.88 0.94", "O 133 (In4) 3.21 -2.95 2.59 2.49 2.67 0.82", "O 94 (In4, was In3) 3.32 5.33 5.55 5.20 5.81 0.69", "O 142 (In2Ga) 3.35 5.13 4.89 4.64 5.05 0.64", "O 103 (InGaZn, was In2GaZn) 3.60 -1.62 4.86 4.43 5.09 0.39", "Zn 71 (4 O) 3.67 30.3 -25.4 -25.4 -26.9 0.55", "In 33 (5 O) 3.82 269 238 235 249 0.64", "Ga 61 (4 O) 3.82 -10.7 15.3 15.2 16.0 0.13", "O 161 (In4) 3.82 -2.74 -2.69 -2.45 -2.88 0.10", "In 28 (6 O, was 5 O) 3.84 301 259 255 270 0.21", "In 9 (6 O) 3.89 71 101 100 106 0.20", "In 46 (5 O) 3.96 239 197 196 207 0.98"]}, "run_times": ["r²SCAN ground state, with core levels and field gradients, in VASP, 2 runs (177 atoms): 789 to 959 s each on 16 vCPUs (AMD EPYC).", "LAK ground state, with core levels and field gradients, in VASP (177 atoms): 1,211 s on 16 vCPUs (AMD EPYC).", "HSE06 ground state, with core levels and field gradients, in VASP (177 atoms): 3,172 s on 16 vCPUs (AMD EPYC)."]}